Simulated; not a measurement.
{"formula": "Cs2Sr(CO3)2", "space_group": "R-3m", "property": "effective masses", "method": {"name": "r²SCAN without spin–orbit coupling or phonons, as the bare bands' conductivity masses, averaged over each edge's carriers at 300 K", "program": "The DFT code and BoltzTraP2 26.3.1", "known_error": "We have no test on bands as narrow as its holes', whose masses depend strongly on the functional, and whose real carriers often hop as small polarons, while in our tests the electrons' masses of 12 semiconductors were 8% off HSE06's."}, "notes": ["A carrier's mass is the harmonic mean over directions.", "The distance to the next band is the least at one k-point, among the states within 0.1 eV of the edge.", "Values are capped at 50 mₑ. A heavier mass is only rough, and the interpolation's noise can make it far too light.", "The remaining notes are on the crystal's structure and ground state.", "The gap in r²SCAN is typically 20 to 30% too narrow, by our tests."], "values": {"electron_mass_mₑ": 0.95, "electron_masses_by_direction_mₑ": {"in the ab plane": 0.7, "along c": 3.5}, "electron_density_of_states_mass_mₑ": 1.5, "effective_density_of_conduction_states_at_300_K_per_cm3": 4.4e+19, "conduction_bottom_at": "Γ", "distance_to_the_next_conduction_band_eV": 0.25, "hole_mass_mₑ": 4.5, "hole_masses_by_direction_mₑ": {"in the ab plane": 3.1, "along c": "over 50"}, "hole_density_of_states_mass_mₑ": 5.4, "effective_density_of_valence_states_at_300_K_per_cm3": 3.1e+20, "valence_top_at": "Γ", "distance_to_the_next_valence_band_eV": 0.1}, "structure": {"cell": {"a": 5.779, "c": 19.877}, "sites": [["Cs", "6c", 0, 0, 0.213], ["Sr", "3a", 0, 0, 0], ["C", "6c", 0, 0, 0.4048], ["O", "18h", 0.129, 0.871, 0.5949]], "relaxed_in": "r²SCAN", "starting_structure": "a calculated one, made by putting other elements into a structure from the Materials Project or the Crystallography Open Database and relaxing it with the learned potential PET-OMat"}, "ground_state": {"method": "r²SCAN", "program": "dft", "energy_above_hull_meV_per_atom": 13, "magnetic_order": "none"}, "notes_on_the_results": {"notes": ["Holes, whose edge lies at Γ: 3.06 mₑ in the ab plane and 100 along c, with a harmonic mean of 4.53. Their density-of-states mass, with all bands and valleys, is 5.38 mₑ. At the edge's own wavevector, the next band lies 0.15 eV lower. Among the states within 0.1 eV of the edge, that vertical distance falls to about 0.10 eV."]}, "run_times": {"this_property": ["r²SCAN single point with band energies, 2 runs (11 atoms, 4×4×4 k-mesh): 12 s (bands at 32 k-points) and 15 s (bands at 72 k-points) on 4 vCPUs (Intel Xeon).", "r²SCAN single point with band energies, 3 runs (11 atoms, 4×4×4 k-mesh): from 7 s (bands at 143 k-points) to 12 s (bands at 320 k-points) on 16 vCPUs (Intel Xeon), summing to 28 s.", "BoltzTraP2, band interpolation and Boltzmann transport (11 atoms, 5 bands, 219 irreducible k-points): 5 s on 4 vCPUs (AMD EPYC).", "Together these used 9.6 vCPU-minutes."]}}